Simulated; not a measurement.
{"property": "hyperfine couplings of a paramagnetic defect, as ESR and ENDOR would see them", "host": "β-Ga₂O₃", "formula": "Ga2O3", "defect": "Ti on a site of Ga next to a vacancy of Ga", "symbol": "Ti_Ga–v_Ga", "charge": 0, "spin_S": "1", "lies_on": "site 1 of Ga's 2 kinds (4 O at a mean 1.84 Å in the crystal) and site 1 of Ga's 2 kinds (4 O at a mean 1.84 Å in the crystal)", "method": "Every coupling is calculated by DFT, and not measured, in the plane-wave PAW program VASP 6.6.1 (a patched build), with the tensors as in Szász, Hornos, Marsman and Gali (Phys. Rev. B 88, 075202). Each is under its method's name: the screened hybrid HSE06; DD-PBE0, an unscreened hybrid with a share of 1/ε∞ = 0.265 of exact exchange (with ε∞ from r²SCAN in our DFT code); the meta-GGA r²SCAN; or the GGA PBEsol. With less exact exchange a trapped carrier tends to spread further. The cell has 170 sites, on r²SCAN's lattice from our DFT code, with the Γ point alone, a cutoff of 405 eV and the PAW files Ga_d_GW, O and Ti_sv. The starting structure and the spin came from an earlier search over sites, shapes and spins, in r²SCAN and HSE06 in our DFT code. HSE06 relaxed it at that spin, aiming at forces under 0.05 eV/Å. Each method was then made self-consistent at that one structure and spin, from HSE06's orbitals. The contact term includes VASP's perturbative term for the core's polarisation at O and Ti, which VASP finds with a GGA's potential in every method. It leaves out the frozen core's polarisation at Ga. No zero-field splitting is given, since this method can't give one for spins on heavier atoms or on separate anions. The calculation is scalar-relativistic, with no spin–orbit coupling, and so has no g shift and no orbital term. It has no vibrations either. Nuclear spins, moments and abundances are from EasySpin's table, after Stone (IAEA INDC(NDS)-0658 and 0650).", "lab_check": "For nuclei other than transition-metal guests' own, the method passed its check against 73 measured couplings of 45 centres: HSE06's median error in a coupling's size was 7%, with 65 within 30%. DD-PBE0's was 7%, r²SCAN's 10% and PBEsol's 19%. HSE06's median error in 16 measured quadrupole couplings' sizes was 8%, and 58 of 71 centres had the point group of their source's model. Signs weren't checked, and many of the measured values were read from abstracts or from others' tables. Another 8 measured centres have no finished calculation.", "known_error": "In tests in HSE06 on a few centres, the largest coupling of the atom with the most spin changed by up to 7% in a cell twice as large (5 centres, in SiC, AlN, Si₃N₄ and HfO₂), by up to 3% with a higher cutoff and finer grids (9 centres), and by under 1% when relaxed further (10). In the first two of those tests, weaker couplings changed by up to 11% and 6%. All of those were at the Γ point. For five more centres in smaller cells of InGaZnO₄, In₂O₃ and ZnO, three of them at a mean-value point, the higher cutoff and finer grids changed none by over 4%. In narrower gaps the spin reaches further, and the errors are larger: for Se⁺ in Si, in PBEsol, 512 sites on a mesh changed the nearest Si's coupling by about 20%, and a weaker one by over a factor of two. Each PAW file was tested on a few small radicals or free ions, against all-electron X2C in PySCF in the same functional, with the coupling's operator by our own code. Each isotope below has VASP's error in a for the worst test with s-like spin, and for the worst with pure p or d spin, whose a comes from polarisation alone, where there was such a test. Those errors are percentages of the all-electron HSE06 value, and a positive one lies on the side away from zero. With p or d spin, much of r²SCAN's and PBEsol's difference from HSE06 in a is this error in the core's treatment, so b and the atoms' spins compare the functionals more fairly. The field gradients weren't tested in that way. Quadrupole couplings of B, Zn, Ga, Ge and In may be somewhat off. Searching 61 defects again, with three times the random moves, found a lower state at 7 of their 183 stable charges (4%).", "definitions": "Couplings are for H = S·A·I, with the state's whole spin S, and include the sign of the isotope's magnetic moment. The isotropic part a is the contact term. The axial part b is half of the dipolar principal value of largest size, so an axial tensor has a + 2b along its axis and a − b across it. At g = 2, 28.0 MHz splits a line by 1 mT. Vzz is the electric field gradient's principal value of largest size, and η is |Vxx − Vyy|/|Vzz|. In the methods other than HSE06, b and Vzz are from the principal values whose axes lie nearest to HSE06's. An atom's spin is the net spin, in electrons, of all the space that is nearer to it than to any other atom, so a vacancy's is shared among its neighbours. The parts by angular momentum are those within its PAW sphere, which misses much of a diffuse orbital and can take in some of a neighbour's. Places are in Å from the defect's middle. They and the axes are in the Cartesian frame of the primitive cell below. A small v is a vacancy.", "structure_in_HSE06": {"in_words": "One Ti lies between the sites, with 6 O at 1.96 to 1.97 Å. A 4-fold site of Ga is empty, 1.80 Å from the Ti. A 4-fold site of Ga is empty, 1.81 Å from the Ti. The two empty sites are 3.61 Å apart.", "atoms_as_element_x_y_z_spin": ["Ti 0.00 0.00 0.00 0.00", "O -0.33 1.43 1.30 0.01", "O -0.33 -1.43 1.30 0.01", "O 0.33 1.43 -1.30 0.01", "O 0.33 -1.43 -1.30 0.01", "O 1.95 0.00 0.23 0.00", "O -1.96 0.00 -0.23 0.00", "O -1.22 0.01 -3.50 0.94", "O 1.23 -0.01 3.51 0.94"]}, "spin_on_all_atoms_by_element": {"HSE06": {"Ga": -0.03, "O": 2.03, "Ti": 0.0}, "DD-PBE0": {"Ga": -0.03, "O": 2.03, "Ti": 0.0}, "r²SCAN": {"Ga": -0.04, "O": 2.04, "Ti": 0.0}, "PBEsol": {"Ga": -0.03, "O": 2.03, "Ti": 0.0}}, "isotopes": {"⁴⁷Ti": {"I": "5/2", "γ/2π_MHz/T": -2.404, "Q_barn": 0.302, "natural_abundance_percent": 7.44, "tests_on_radicals": {"with pure d spin": {"all_electron_a_in_HSE06_MHz": 54.8, "VASP's_error_percent": {"HSE06": 21, "r²SCAN": -7}}, "with s-like spin": {"all_electron_a_in_HSE06_MHz": -40.1, "VASP's_error_percent": {"HSE06": -18, "r²SCAN": 28, "PBEsol": -20}}, "VASP's_error_in_b_in_HSE06_percent": 6}}, "¹⁷O": {"I": "5/2", "γ/2π_MHz/T": -5.774, "Q_barn": -0.0256, "natural_abundance_percent": 0.038, "tests_on_radicals": {"with s-like spin": {"all_electron_a_in_HSE06_MHz": -275, "VASP's_error_percent": {"HSE06": 3, "r²SCAN": 15, "PBEsol": 6}}, "with pure p spin": {"all_electron_a_in_HSE06_MHz": -58.8, "VASP's_error_percent": {"HSE06": 5, "r²SCAN": 69, "PBEsol": 19}}, "VASP's_error_in_b_in_HSE06_percent": 2}}, "⁶⁹Ga": {"I": "3/2", "γ/2π_MHz/T": 10.248, "Q_barn": 0.171, "natural_abundance_percent": 60.108, "tests_on_radicals": {"with s-like spin": {"all_electron_a_in_HSE06_MHz": 1783, "VASP's_error_percent": {"HSE06": -1, "r²SCAN": -3, "PBEsol": 0}}, "with pure p spin": {"all_electron_a_in_HSE06_MHz": -310, "VASP's_error_percent": {"HSE06": 22, "r²SCAN": 31, "PBEsol": 5}}, "VASP's_error_in_b_in_HSE06_percent": -2}}}, "about_the_shells": "No symmetry was imposed on the runs. The approximate point group has those of the crystal's operations that keep the nearby atoms within 0.07 Å (0.2 Å in a flexible network, if its bonds match), and the main spins and their couplings within 15%, in HSE06 or on a mesh if one was run. Spins and tensors are averaged over it, since the supercell and its k-point often have less symmetry than the defect. Where they split like nuclei by more than that, the group found is too low. A shell is the nuclei of one element that lie about as far from the defect's middle and whose principal values match within about 5% of the largest, by symmetry or by chance. Its values are their mean, and its place, neighbours and axis are those of one of them. Only the defect's own atoms, those with the most spin and the most strongly coupled are given, and none that lies nearly as close to the defect's image in the next cell. The values are for one frozen structure, whose spin can be gathered on fewer atoms than ESR finds. A real centre that hops or tunnels between like distortions shows their average, and one on another of the host's sites may differ.", "approximate_point_group": "C2h", "shells": [{"nucleus": "⁴⁷Ti", "count": 1, "role": "the defect's own", "place_Å": "0.00 0.00 0.00", "from_the_nearest_atom_with_the_most_spin_Å": 3.71, "neighbours": "6 O at 1.96 to 1.97 Å", "spin_on_each_atom": {"HSE06": -0.001, "DD-PBE0": -0.001, "r²SCAN": -0.001, "PBEsol": -0.003}, "spin_in_its_sphere_in_HSE06": {"d": -0.001}, "isotropic_a_MHz": {"HSE06": 0.07, "DD-PBE0": 0.08, "r²SCAN": 0.1, "PBEsol": 0.16}, "core's_part_of_a_in_HSE06_MHz": -0.02, "axial_b_MHz": {"HSE06": -0.09, "DD-PBE0": -0.09, "r²SCAN": -0.09, "PBEsol": -0.09}, "principal_values_in_HSE06_MHz": [0.16, 0.16, -0.12], "axis_of_b_in_HSE06": "0.31 0.00 0.95", "quadrupole_coupling_eQVzz/h_MHz": {"HSE06": -19.8, "DD-PBE0": -19.8, "r²SCAN": -19.6, "PBEsol": -20.3}, "η_in_HSE06": 0.97}, {"nucleus": "¹⁷O", "count": 2, "role": "the one with the most spin in HSE06", "place_Å": "-1.22 0.01 -3.50", "neighbours": "2 Ga at 1.98 Å", "spin_on_each_atom": {"HSE06": 0.937, "DD-PBE0": 0.941, "r²SCAN": 0.901, "PBEsol": 0.789}, "spin_in_its_sphere_in_HSE06": {"s": 0.013, "p": 0.736}, "isotropic_a_MHz": {"HSE06": -23.1, "DD-PBE0": -23.8, "r²SCAN": -51.2, "PBEsol": -13.2}, "core's_part_of_a_in_HSE06_MHz": 58.2, "axial_b_MHz": {"HSE06": -67.9, "DD-PBE0": -68.1, "r²SCAN": -66.0, "PBEsol": -56.8}, "principal_values_in_HSE06_MHz": [-159, 45.4, 44.2], "axis_of_b_in_HSE06": "0.83 0.00 0.55", "quadrupole_coupling_eQVzz/h_MHz": {"HSE06": -14.8, "DD-PBE0": -14.9, "r²SCAN": -14.1, "PBEsol": -11.4}, "η_in_HSE06": 0.3}, {"nucleus": "⁶⁹Ga", "count": 4, "place_Å": "-0.78 -1.55 -4.64", "from_the_nearest_atom_with_the_most_spin_Å": 1.98, "neighbours": "6 O at 1.92 to 2.08 Å", "spin_on_each_atom": {"HSE06": -0.006, "DD-PBE0": -0.006, "r²SCAN": -0.007, "PBEsol": -0.006}, "spin_in_its_sphere_in_HSE06": {"s": -0.005, "p": -0.007, "d": 0.002}, "isotropic_a_MHz": {"HSE06": -42.7, "DD-PBE0": -42.3, "r²SCAN": -45.4, "PBEsol": -47.6}, "axial_b_MHz": {"HSE06": -0.24, "DD-PBE0": -0.26, "r²SCAN": -0.28, "PBEsol": -0.15}, "principal_values_in_HSE06_MHz": [-43.1, -42.6, -42.3], "axis_of_b_in_HSE06": "0.09 0.83 0.56", "quadrupole_coupling_eQVzz/h_MHz": {"HSE06": 11.9, "DD-PBE0": 12.0, "r²SCAN": 11.3, "PBEsol": 10.9}, "η_in_HSE06": 0.18}, {"nucleus": "¹⁷O", "count": 4, "place_Å": "-2.70 -1.50 -5.26", "from_the_nearest_atom_with_the_most_spin_Å": 2.74, "neighbours": "4 Ga at 1.88 to 2.10 Å", "spin_on_each_atom": {"HSE06": 0.024, "DD-PBE0": 0.023, "r²SCAN": 0.031, "PBEsol": 0.044}, "spin_in_its_sphere_in_HSE06": {"s": 0.001, "p": 0.021}, "isotropic_a_MHz": {"HSE06": -2.12, "DD-PBE0": -2.19, "r²SCAN": -2.61, "PBEsol": -0.96}, "core's_part_of_a_in_HSE06_MHz": 1.81, "axial_b_MHz": {"HSE06": -2.34, "DD-PBE0": -2.28, "r²SCAN": -2.94, "PBEsol": -3.84}, "principal_values_in_HSE06_MHz": [-6.8, 0.23, 0.22], "axis_of_b_in_HSE06": "0.49 0.54 0.68", "quadrupole_coupling_eQVzz/h_MHz": {"HSE06": -2.3, "DD-PBE0": -2.3, "r²SCAN": -2.16, "PBEsol": -2.13}, "η_in_HSE06": 0.39}, {"nucleus": "⁶⁹Ga", "count": 2, "place_Å": "0.71 0.01 -7.32", "from_the_nearest_atom_with_the_most_spin_Å": 4.28, "neighbours": "4 O at 1.83 to 1.86 Å", "spin_on_each_atom": {"HSE06": 0.0, "DD-PBE0": 0.0, "r²SCAN": 0.0, "PBEsol": 0.0}, "isotropic_a_MHz": {"HSE06": -2.01, "DD-PBE0": -1.92, "r²SCAN": -2.82, "PBEsol": -3.66}, "axial_b_MHz": {"HSE06": 0.15, "DD-PBE0": 0.15, "r²SCAN": 0.17, "PBEsol": 0.17}, "principal_values_in_HSE06_MHz": [-2.22, -2.11, -1.71], "axis_of_b_in_HSE06": "-0.53 0.00 0.85", "quadrupole_coupling_eQVzz/h_MHz": {"HSE06": 15.4, "DD-PBE0": 15.4, "r²SCAN": 15.0, "PBEsol": 14.7}, "η_in_HSE06": 0.77}, {"nucleus": "⁶⁹Ga", "count": 4, "place_Å": "-4.05 -1.52 -3.96", "from_the_nearest_atom_with_the_most_spin_Å": 3.25, "neighbours": "4 O at 1.83 to 1.88 Å", "spin_on_each_atom": {"HSE06": -0.001, "DD-PBE0": -0.001, "r²SCAN": -0.001, "PBEsol": -0.001}, "isotropic_a_MHz": {"HSE06": -1.54, "DD-PBE0": -1.51, "r²SCAN": -1.77, "PBEsol": -2.47}, "axial_b_MHz": {"HSE06": 0.2, "DD-PBE0": 0.2, "r²SCAN": 0.2, "PBEsol": 0.19}, "principal_values_in_HSE06_MHz": [-1.78, -1.7, -1.14], "axis_of_b_in_HSE06": "0.81 0.53 0.24", "quadrupole_coupling_eQVzz/h_MHz": {"HSE06": 14.9, "DD-PBE0": 15.0, "r²SCAN": 14.6, "PBEsol": 14.7}, "η_in_HSE06": 0.52}], "agreement_between_methods": {"about": "Each is against HSE06. The overlap is 1 − Σ|s − s′|/Σ(|s| + |s′|) over all atoms, and is 1 where their spins are the same. The counts and the mean are over the shells above that have a principal value of 5 MHz or more in HSE06, and the mean is of the changes' sizes, in the principal value whose axis lies nearest to that of HSE06's largest. DD-PBE0 has nearly HSE06's share of exact exchange in this host, so their agreement is little test.", "DD-PBE0": {"overlap_of_the_atoms'_spins": 1.0, "shells_with_the_same_sign_of_a": "3 of 3", "same_strongest_shell": true, "mean_change_in_the_largest_principal_value_percent": 1}, "r²SCAN": {"overlap_of_the_atoms'_spins": 0.96, "shells_with_the_same_sign_of_a": "3 of 3", "same_strongest_shell": true, "mean_change_in_the_largest_principal_value_percent": 16}, "PBEsol": {"overlap_of_the_atoms'_spins": 0.85, "shells_with_the_same_sign_of_a": "3 of 3", "same_strongest_shell": true, "mean_change_in_the_largest_principal_value_percent": 19}}, "host_crystal": {"space_group": "C2/m", "primitive_cell_Å": ["0.0000 3.0398 0.0000", "-1.3888 0.0000 5.6410", "6.1283 -1.5199 0.0022"], "supercell_matrix": [[-2, -2, -1], [-4, 1, 0], [1, -1, -2]], "nearest_image_Å": 12.6}, "run_times": ["a rough start in PBEsol or PBEsol+U, an HSE06 relaxation, and the couplings in HSE06 and then in the three other methods, in VASP (169 atoms): 5,304 s on 32 vCPUs (AMD EPYC)."]}